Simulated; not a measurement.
{"formula": "BaRhAgSb2", "space_group": "P4/nmm", "property": "Bader charges", "method": {"name": "r²SCAN+rVV10, with Bader's analysis of the density", "program": "our DFT code", "known_error": "In our tests on over 100 crystals, our DFT code's and VASP's mean charges of an element differed by 0.01 e in the median, and by about 0.3 e at most, in perchlorates, where our DFT code's match a calculation with all the electrons."}, "notes": ["Sites are numbered by element in the order of the structure's list, and are given only where an element's atoms differ by 0.05 e or more.", "A Bader charge is not an oxidation state: in a salt it's usually smaller, and in an alloy it also counts how the atoms share the space.", "Our own script averages the atoms' charges, and gives any maximum of the density on a bond between two like atoms of a non-metal or metalloid to those atoms.", "Electrons between the atoms, as in an electride, count as an atom's unless the density has a maximum there.", "The values leave out spin–orbit coupling."], "values": {"mean_charges_e": {"Ba": 1.27, "Rh": -0.76, "Ag": -0.18, "Sb": -0.17}, "charges_of_unlike_sites_e": {"Sb1": 0.11, "Sb2": -0.45}, "mean_basin_volumes_Å3": {"Ba": 25.7, "Rh": 21.8, "Ag": 22.2, "Sb": 26.6}}, "structure": {"origin_choice": 2, "cell": {"a": 4.751, "c": 10.886}, "sites": [["Ba", "2c", 0.25, 0.25, 0.2513], ["Rh", "2c", 0.25, 0.25, 0.6077], ["Ag", "2a", 0.75, 0.25, 0], ["Sb", "2b", 0.75, 0.25, 0.5], ["Sb", "2c", 0.25, 0.25, 0.8503]], "relaxed_in": "r²SCAN+rVV10", "starting_structure": "a calculated one from the Open Quantum Materials Database"}, "ground_state": {"method": "r²SCAN+rVV10", "program": "our DFT code", "energy_above_hull_meV_per_atom": 23, "magnetic_order": "none"}, "run_times": {"this_property": ["Our DFT code, r²SCAN+rVV10 single point with Bader charges (10 atoms, 384 k-points): 38 s on 4 vCPUs (AMD EPYC)."]}}